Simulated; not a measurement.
{"formula": "ScTaO4", "space_group": "Pnc2", "property": "point defect", "of": {"defect": "Ti on Ta's site"}, "method": {"name": "r²SCAN supercell at one k-point, searched from several starting structures in PBEsol, relaxed in VASP, given its energies by single points in our DFT code, corrected for its size, and set against HSE06's band edges", "program": "VASP 6.6.1 for the supercells' structures, with our DFT code for their energies, our DFT code for the band edges and the permittivity, and pydefect 0.10.1 for the correction", "known_error": "Twenty-four acceptors' levels were 0.26 eV from measured ones on average, and mostly too deep; formation energies were 0.5 eV off for Schottky and Frenkel pairs, nearly all in halides, and a like calculation of neutral oxygen vacancies was 0.8 eV off. All those tests but the oxygen vacancies' had VASP's energies for the supercells, and not our DFT code's. The cells weren't relaxed again in our DFT code, which would usually change the energies only slightly. A capture's relaxation and emission peak are more sensitive to that."}, "notes": ["Charges from +3 to −2 were calculated, in a supercell of 96 atoms whose images lie 11.1 Å apart. There, at one mean-value k-point, away from Γ, VASP relaxed 17 defect structures with PBEsol, and then, with r²SCAN, the best at each charge that the defect held. A relaxation stops, often at its first step in the second functional, once it is predicted to gain under 4 meV more in the first or 8 meV in the second, and that gain is counted. One that runs out of steps may have up to 50 meV left. The size correction (after Kumagai and Oba) uses a static permittivity of 21 to 27 by axis.", "Where Ti has a partly filled d or f shell, its levels are less sure, since r²SCAN misplaces such a shell.", "The remaining notes are on the crystal's structure and ground state.", "In a wide-gap oxide of Ti, V, Nb, Ta, Mo or W, the gap in r²SCAN is typically 0 to 15% below the measured edge of absorption, by our tests."], "structure": {"cell": {"a": 5.141, "b": 4.781, "c": 5.686}, "sites": [["Sc", "2a", 0, 0, 0], ["Ta", "2b", 0.5, 0, 0.354], ["O", "4c", 0.1862, 0.212, 0.2857], ["O", "4c", 0.342, 0.738, 0.5638]], "relaxed_in": "r²SCAN", "starting_structure": "a calculated one from the Alexandria database"}, "values": {"host_band_gap_eV": 5.24, "stable_charges": [2, 1, 0, -1, -2], "transition_levels": [{"charges": "+2/+1", "above_valence_band_eV": null, "below_conduction_band_eV": null}, {"charges": "+1/0", "above_valence_band_eV": null, "below_conduction_band_eV": null}, {"charges": "0/-1", "above_valence_band_eV": 1.08, "below_conduction_band_eV": 4.16}, {"charges": "-1/-2", "above_valence_band_eV": 4.69, "below_conduction_band_eV": 0.55}], "formation_energy_with_fermi_level_at_valence_band_top_eV": {"+2": null, "+1": null, "0": 1.71, "-1": 2.79, "-2": 7.48}, "formation_energy_with_fermi_level_in_mid_gap_eV": 0.17, "growth_for_these_energies": {"favours_the_defect": "most", "chemical_potentials_from_elements_at_0_K_eV": {"Ti": -7.78, "Ta": -8.37}, "in_equilibrium_with": ["O₂ gas at 1000 K and 1 bar", "solid TiO₂ from the Materials Project", "solid Sc₂TiO₅ from the Materials Project"]}, "unpaired_electrons": {"+2": null, "+1": null, "0": 1, "-1": 0, "-2": 1}, "capture_of_a_carrier": {"charge_before": 0, "captures": "electron", "zero_phonon_line_eV": 4.16, "relaxation_energy_eV": 1.19, "mean_phonon_energy_meV": 58, "huang_rhys_factor": 20.4, "classical_barrier_to_nonradiative_capture_eV": 1.84, "emission_peak_if_radiative_eV": 2.96, "emission_width_at_300_K_eV": 0.69}}, "ground_state": {"method": "r²SCAN", "program": "our DFT code", "energy_above_hull_meV_per_atom": 17, "magnetic_order": "none"}, "notes_on_the_results": {"notes": ["Aligned by the mean electrostatic potential, HSE06's valence-band top lies 0.71 eV below r²SCAN's, and its conduction-band bottom 0.39 eV above r²SCAN's, whose gap is 4.14 eV with the supercell's settings. These values leave out spin–orbit coupling, which narrows the ground state's gap by 0.02 eV. Unless it is said below, a deep level stays put while those edges move, so its depth changes by that edge's shift.", "The formation energies and levels are from single points in our DFT code with r²SCAN, at the same k-point, on the structures that VASP relaxed: the perfect cell's and the defect's at charges of +3, +2, +1, 0, −1 and −2. The elements' energies are our DFT code's too, as the chemical potentials are. The structures, the spins, the orbitals that decide which states count and the relaxation that follows a capture are VASP's. So are r²SCAN's own gap and band edges above, and the energy by which the perfect crystal traps a carrier, which therefore compares only roughly with the energies here.", "At a charge of −1, it has 6 O at 1.89 to 2.18 Å, where Ta had 6 O at 1.91 to 2.16 Å. At a charge of 0, with one unpaired electron and 70% of the atoms' spin on one O, it has 6 O at 1.83 to 2.18 Å, where Ta had 6 O at 1.91 to 2.16 Å. At a charge of −2, with one unpaired electron and 77% of the atoms' spin on one Ti, it has 6 O at 1.95 to 2.16 Å, where Ta had 6 O at 1.91 to 2.16 Å. At a charge of +1, it has 6 O at 1.80 to 2.27 Å, where Ta had 6 O at 1.91 to 2.16 Å, and lies 0.3 Å off the site, and one O atom has moved 1.0 Å off its site, and two O have formed a bond of 1.49 Å. At a charge of +2, with one unpaired electron and 75% of the atoms' spin on two O, it has 6 O at 1.79 to 2.19 Å, where Ta had 6 O at 1.91 to 2.16 Å, and lies 0.4 Å off the site, and one O atom has moved 1.3 Å off its site, and two O have formed a bond of 1.44 Å.", "At a charge of 0 the defect can capture an electron from the conduction-band bottom, which frees 4.16 eV. The atoms then move, by 2.1 amu^½ Å in mass-weighted distance, and give 1.19 eV to phonons, so the emission peaks at 2.96 eV. Of that relaxation, 0.31 eV is the correction for the cell's size, mostly for the ions' polarisation beyond it. The motion and its forces are only those within the cell. By the forces that set off that motion, the phonons' mean energy is 58 meV, and so the Huang–Rhys factor is 20. That makes the band 0.62 eV wide at half its height in the cold, and 0.69 eV at 300 K. The two states' parabolas cross 1.8 eV up, which is the classical barrier to capture without light. Any error in HSE06's gap passes into these energies. Stiff modes rule the phonons' mean energy, so the Huang–Rhys factor is a lower bound. This isn't the light of a transition within Ti's own d or f shells, which wasn't calculated. The electron is taken from its band's edge, though by this method it first traps itself in this crystal, by 0.30 eV, which would lower the zero-phonon line by as much. In our tests in GaN, this method's emission peaks were 0.15 to 0.9 eV too low.", "O₂ is taken as no richer than at 1000 K and 1 bar, and all else is at 0 K. With the Fermi level less than 2.45 eV below the conduction-band bottom its energy is below zero, so it would form until it had pushed the Fermi level back.", "By this method, the last hole at a charge of +2 and +1 is bound hardly more deeply, if at all, than one that traps itself in the perfect crystal, which gains 0.71 eV with its self-interaction avoided. So it may belong or pass to the host, and those charges may not be stable. The charge +1 is stable by only 0.04 eV, which is within this method's error, so it may not be stable at all. This Ti has no valence electron left to give once the defect's charge is −1, so at +1 the further holes are on the host's atoms. Only the nearest neighbours are listed, so longer bonds may be left out. In such a compound of Ta, HSE06's gap may be too wide as well as too narrow, and the levels' depths err with it. The edges' error also passes into the formation energies of charged states, and of those with a shallow or localised carrier.", "With two or more holes, this defect may have a lower structure than the search found, since two O atoms can then bond, and not every pair was tried. So the values that this is likeliest to change aren't given, and the others are for the structures that were found.", "The remaining notes are on the crystal's structure and ground state.", "The crystal lies 17 meV per atom above another structure of this formula, one from the Materials Project in space group P2/c."]}, "run_times": {"this_property": ["Our DFT code, r²SCAN single point (12 atoms, 72 k-points): 10 s on 4 vCPUs (AMD EPYC).", "Our DFT code, HSE06 single point with band energies (12 atoms, 36 k-points, bands at 1 k-point): 24 s on 16 vCPUs (AMD EPYC).", "Our DFT code, r²SCAN single point with band energies (12 atoms, 128 k-points, bands at 4 k-points): 13 s on 4 vCPUs (AMD EPYC).", "Our DFT code, r²SCAN DFPT Γ-point phonons, permittivity and Born charges with their ground state (12 atoms, 72 k-points, further k-points of its own for the field's response): 25 s on 16 vCPUs (AMD EPYC).", "pydefect, finite-size charge corrections, 21 runs: 2 to 3 s each on 4 vCPUs, summing to 53 s.", "Our DFT code, r²SCAN single point, 7 runs (96 atoms, 1 k-point): from 26 s to 67 s (spin-polarised, charged cell) on 4 vCPUs, summing to 5.3 min.", "Its runs, timed or not, include those on the perfect crystal, and any on an element, but not those behind its hull of competing phases."]}}